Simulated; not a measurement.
{"formula": "Cu2GaAlSe2S2", "space_group": "C2", "property": "Seebeck coefficient against doping and temperature", "of": {"carriers": "holes"}, "method": {"name": "Boltzmann equation at a constant relaxation time, on r²SCAN's bands with spin–orbit coupling", "program": "The DFT code and BoltzTraP2 26.3.1", "known_error": "In our only tests with gaps over 1 eV in r²SCAN, on three oxides and TiCoSb, whose gaps reach 2.2 eV, it fell short of all 14 measured coefficients, typically by a third."}, "notes": ["BoltzTraP2 interpolated the bands from 380 k-points that symmetry leaves distinct, and misses further points near the edges by about 2 meV.", "Each mass is that of one parabolic band with as many holes and the same conductivity or Seebeck coefficient.", "The values without an axis are for grains of all orientations side by side. In so low a symmetry the axes are the conductivity's principal ones, which are found anew at each doping and temperature.", "While one sign of carrier conducts, the coefficient depends on how the relaxation time changes with energy, and not on its length. The second set of values has scattering in proportion to the density of states, which in doped crystals missed measurements by more, nearly always falling short, and sometimes had the wrong sign.", "Doping only moves the Fermi level in the static crystal's bands, which is crude at 10²¹ per cm³. Phonon drag and polarons are left out, and whether the crystal can be so doped or so heated isn't calculated.", "The remaining notes are on the crystal's structure and ground state.", "r²SCAN puts Cu's and Ag's filled d levels too high, so such a compound's gap is typically 0.6 to 1.1 eV too narrow, and can close."], "caution": "Some of these results are doubtful; see the notes after them.", "structure": {"cell": {"a": 7.705, "b": 10.788, "c": 5.462, "beta": 135.1}, "sites": [["Cu", "2a", 0, 0, 0], ["Cu", "2b", 0, 0.2795, 0.5], ["Ga", "2a", 0, 0.5131, 0], ["Al", "2b", 0, 0.7711, 0.5], ["Se", "4c", 0.2442, 0.1417, 0.9971], ["S", "4c", 0.249, 0.8897, 0.5072]], "relaxed_in": "r²SCAN", "starting_structure": "a calculated one from the Materials Project"}, "values": {"net_doping_per_cm3": [1e+18, 1e+19, 1e+20, 1e+21], "seebeck_coefficient_microvolt_per_K": {"300 K": [547, 355, 192, 88], "600 K": [702, 504, 314, 157], "900 K": [773, 578, 382, 200]}, "seebeck_coefficient_with_scattering_by_density_of_states_microvolt_per_K": {"300 K": [426, 235, 89, 19], "600 K": [569, 373, 188, 57], "900 K": [561, 457, 265, 102]}, "seebeck_coefficient_by_axis_microvolt_per_K": {"best conducting": {"300 K": [523, 331, 180, 88], "600 K": [710, 512, 320, 160], "900 K": [779, 583, 387, 205]}, "second": {"300 K": [570, 375, 202, 85], "600 K": [688, 491, 303, 150], "900 K": [763, 567, 372, 192]}, "third": {"300 K": [559, 365, 194, 92], "600 K": [708, 510, 319, 162], "900 K": [778, 582, 386, 204]}}, "conductivity_over_relaxation_time_1e18_per_ohm_m_s": {"300 K": [0.027, 0.26, 2.4, 20], "600 K": [0.021, 0.21, 2.0, 17], "900 K": [0.017, 0.17, 1.6, 15]}, "conductivity_over_relaxation_time_by_axis_1e18_per_ohm_m_s": {"best conducting": {"300 K": [0.033, 0.32, 2.7, 22], "600 K": [0.022, 0.22, 2.2, 20], "900 K": [0.018, 0.18, 1.8, 17]}, "second": {"300 K": [0.026, 0.26, 2.6, 20], "600 K": [0.022, 0.22, 2.1, 17], "900 K": [0.017, 0.17, 1.6, 14]}, "third": {"300 K": [0.022, 0.21, 2.1, 17], "600 K": [0.018, 0.18, 1.7, 15], "900 K": [0.015, 0.15, 1.4, 13]}}, "undoped_seebeck_coefficient_microvolt_per_K": {"900 K": -558}, "undoped_seebeck_coefficient_with_scattering_by_density_of_states_microvolt_per_K": {"900 K": -722}, "undoped_seebeck_coefficient_by_axis_microvolt_per_K": {"best conducting": {"900 K": -549}, "second": {"900 K": -552}, "third": {"900 K": -574}}, "undoped_conductivity_over_relaxation_time_1e18_per_ohm_m_s": {"900 K": 0.0019}, "undoped_conductivity_over_relaxation_time_by_axis_1e18_per_ohm_m_s": {"best conducting": {"900 K": 0.002}, "second": {"900 K": 0.0019}, "third": {"900 K": 0.0018}}, "undoped_carriers_of_each_sign_per_cm3": {"900 K": 1.4e+16}, "fermi_level_below_the_valence_band_top_eV": {"300 K": [-0.09, -0.03, 0.05, 0.17], "600 K": [-0.26, -0.14, -0.02, 0.13], "900 K": [-0.47, -0.3, -0.11, 0.09]}, "conductivity_mass_in_electron_masses": {"300 K": [1.1, 1.1, 1.2, 1.4], "600 K": [1.4, 1.4, 1.4, 1.6], "900 K": [1.7, 1.7, 1.7, 1.9]}, "seebeck_mass_in_electron_masses": {"300 K": [1.5, 1.6, 1.9, 3.1], "600 K": [2.5, 2.5, 2.6, 3.3], "900 K": [3.0, 3.0, 3.0, 3.2]}, "highest_power_factor_over_relaxation_time_1e10_W_per_m_K2_s": {"300 K": 15, "600 K": 43, "900 K": 59}, "doping_at_that_power_factor_per_cm3": {"300 K": 1e+21, "600 K": 1e+21, "900 K": 1e+21}, "seebeck_coefficient_at_that_power_factor_microvolt_per_K": {"300 K": 88, "600 K": 157, "900 K": 200}, "with_a_coefficient_of_at_least_100_microvolt_per_K": {"highest_power_factor_over_relaxation_time_1e10_W_per_m_K2_s": {"300 K": 14}, "doping_at_that_power_factor_per_cm3": {"300 K": 7e+20}, "seebeck_coefficient_at_that_power_factor_microvolt_per_K": {"300 K": 100}}, "gap_of_these_bands_eV": 1.33}, "ground_state": {"method": "r²SCAN", "program": "dft", "energy_above_hull_meV_per_atom": 30, "magnetic_order": "none"}, "notes_on_the_results": {"notes": ["The bands have a gap of 1.33 eV, against a gap of 1.34 eV without spin–orbit coupling.", "Within 0.3 eV of their top, the valence bands have maxima at Γ (one valley), at Γ (one valley, 0.08 eV lower), at Γ (one valley, 0.20 eV lower), at the zone-boundary point k = (1, 0, −0.5) (one valley, 0.22 eV lower) and further off at other points. Here k is in the reciprocal axes of the conventional cell. Valleys with a barrier of under 15 meV between them count as one.", "At 900 K and light doping, the undoped crystal's own electrons and holes shrink the second set's values, which then hang on the gap.", "The undoped values hang on the gap, and the coefficient above all on the assumption that electrons and holes have the same relaxation time. At 900 K they hold only for a perfect crystal, since a real one's defects can outnumber so few carriers. At 300 and 600 K the gap is too wide for the sums to give them.", "The highest power factor is sought among the dopings of 10¹⁷ to 10²¹ per cm³ that give the coefficient the carriers' own sign, and leave the Fermi level within 0.5 eV of the gap. At 300, 600 and 900 K it is still rising at one of those limits. At 300 K its coefficient is under 100 μV/K in size, so the carriers' own conduction of heat would leave a poor thermoelectric."]}, "run_times": {"this_property": ["r²SCAN+SOC single point with band energies, 4 runs (8 atoms, 75 k-points): from 11 s (bands at 5 k-points) to 36 s (bands at 195 k-points) on 16 vCPUs (AMD EPYC), summing to 97 s.", "BoltzTraP2, band interpolation and Boltzmann transport (8 atoms, 14 bands, 380 irreducible k-points): 30 s on 4 vCPUs (Intel Xeon).", "BoltzTraP2, band interpolation and search for valleys (8 atoms, 14 bands, 380 irreducible k-points): 23 s on 4 vCPUs (Intel Xeon).", "Together these used 29 vCPU-minutes."]}}